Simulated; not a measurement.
{"material": "amorphous SiO₂/largely crystalline HfO₂ with an oxide layer of 75% Ce and 25% Sc", "family": "dipole layers between amorphous silica and largely crystalline hafnia", "design": {"dopant": "Ce", "codopant": "Sc", "share": 25}, "added_cations_1e14_per_cm2": {"Ce": 5.44, "Sc": 1.81}, "method": "Learned potentials made this structure. NEP89 quenched the two films, and PET-MAD relaxed them, and then, with every mass set to 25 u, melted the middle of the stack at 5000 K, held it at 3200 K for 4.5 ps, cooled it to 1400 K in 9 ps and then to 100 K, and relaxed it. r²SCAN at 500 eV (PAW, Γ point, dipole correction) then relaxed it for up to 12 steps, towards 0.12 eV/Å. Atoms tagged 0 stayed where the potentials put them, and those tagged 2 moved as one body. The undoped stacks' and crystalline oxides' values were calculated beforehand in the DFT code, with the same PAW files. A threshold shift is the vacuum step of a blank, which is the same stack with a layer of HfO₂, less this stack's.", "check_against_measurements": "This method missed its check: for six elements, differences between mean shifts were 0.32 V off, where 0.25 was allowed and predicting no change gives 0.44. That supports a large change's direction, and not its size. The other quantities are unchecked. No measured shift was compared for Ce. Measured with Sc alone, in other stacks: −0.05 V for a whole film of its oxide, with fixed charge taken out (Adachi et al., ECS Transactions 11(4), 157, 2007).", "limits": "There is no silicon channel, gate metal or fixed charge, and the layer was put at the interface by hand. The potentials have no explicit long-range electrostatics. PET-MAD's energies favour large dipoles more than r²SCAN's do, so it probably exaggerates differences between layers. The slab's free faces can set its gap. The melt's height is fixed by an assumed volume for each oxide, which the added thickness mostly repeats.", "note": "This is one small glass. Its step scatters from glass to glass by 0.6 to 1.2 V, depending on the layer, so only the mean of many is a prediction. A state's shares are as the DFT code divides it among the atoms, and another division would give other shares.", "zero_of_the_shifts": "The blank only adds HfO₂ to HfO₂, which should shift nothing, yet its vacuum step lies 0.26 ± 0.05 V from that of the stack with no layer, for an unknown cause. So the zero of these shifts is unsure by about that much, and those from the blank were mostly more negative than the measured ones.", "threshold_shift_of_all_cells_V": {"mean": -0.376, "standard_error": 0.057, "cells": 125, "mean_from_the_stack_with_no_layer": -0.111}, "r2SCAN": {"vacuum_step_hafnia_less_silica_eV": -0.728, "slab_gap_eV": 1.708, "highest_filled_state_shares": {"O": 0.95, "Si": 0.0, "Hf": 0.04, "Ce": 0.01, "Sc": 0.0}, "lowest_empty_state_shares": {"O": 0.04, "Si": 0.0, "Hf": 0.0, "Ce": 0.96, "Sc": 0.0}, "threshold_shift_V": -0.822, "largest_force_left_eV_per_angstrom": 0.1, "dopants": {"Ce": {"effective_coordination_number": 5.4, "oxygen_bond_angstrom": 2.274, "share_of_its_oxygens_on_Si": 0.31, "share_of_its_oxygens_on_Hf": 0.66}, "Sc": {"effective_coordination_number": 5.21, "oxygen_bond_angstrom": 2.073, "share_of_its_oxygens_on_Si": 0.2, "share_of_its_oxygens_on_Hf": 0.5}}, "Si_O_Si_bridges": 42, "oxygens_on_one_Si": 12, "O_O_bonds": 0}, "structure_from_the_learned_potentials": {"cell_angstrom": [10.5, 10.5, 29.0], "elements": "O O Si O O O O O O O Si O O O Si Si O O Si Si O O Si Si O O Si O Si Si O Si Si Si Si Si O Si Si O Si O Si O O O O O Si O O O O O O Si O O O O O O O Si O O Si O O O O O Hf O O Hf O O O O O Hf Hf Hf O Hf O O O O Hf O O O Hf O O Hf Hf O O O O O O O Hf O O O Hf Hf Hf O O O O O O O O Hf O O O Hf Hf Hf O Hf O Hf O O Hf O O O O Hf Hf Hf O O O O O Ce Ce Ce O O O O Ce Ce O Ce Sc O Sc O O O O O O", "tags": "01011101001011010000100101111100011100000000010100001111011111011111100021121221221111222221221111221121121221112112212122112112122221121122122111111111111111111111111", "positions_angstrom": [[8.918, 8.432, 8.194], [2.495, 0.693, 12.45], [9.775, 1.052, 6.96], [7.711, 10.005, 9.903], [1.519, 8.619, 11.813], [8.009, 0.834, 14.227], [4.837, 8.443, 7.792], [7.23, 6.784, 14.759], [6.283, 1.078, 8.408], [0.777, 1.049, 6.373], [6.443, 6.32, 10.68], [5.702, 6.305, 5.364], [1.009, 9.614, 9.436], [5.093, 6.765, 9.83], [7.134, 6.383, 6.236], [0.913, 0.965, 12.488], [3.78, 4.45, 5.109], [2.109, 9.531, 5.248], [1.842, 8.138, 6.09], [5.511, 2.351, 7.762], [0.314, 5.279, 18.059], [2.535, 3.349, 7.063], [4.111, 5.93, 5.76], [7.985, 3.868, 10.272], [6.579, 3.515, 7.54], [0.104, 10.196, 13.212], [0.725, 0.727, 9.521], [5.207, 3.547, 12.782], [10.471, 8.73, 12.39], [8.499, 8.591, 9.78], [4.159, 5.885, 7.384], [8.142, 3.76, 7.262], [2.794, 3.078, 8.632], [3.983, 4.601, 13.04], [2.237, 5.396, 10.727], [1.117, 3.934, 13.113], [8.94, 2.442, 6.661], [2.239, 0.499, 5.946], [9.228, 8.556, 6.604], [8.087, 7.658, 5.834], [5.133, 6.892, 8.227], [8.111, 5.044, 6.237], [3.501, 2.99, 5.798], [4.367, 2.756, 8.831], [4.866, 2.257, 6.288], [0.249, 1.006, 11.01], [2.849, 6.98, 5.441], [7.806, 1.508, 16.654], [3.508, 9.333, 8.121], [3.264, 0.193, 7.228], [6.653, 6.576, 7.778], [2.259, 8.384, 7.659], [7.618, 7.31, 10.14], [1.052, 4.859, 11.735], [6.648, 4.785, 10.176], [1.947, 8.519, 10.255], [0.204, 7.961, 6.146], [2.333, 4.36, 9.48], [7.592, 2.225, 10.386], [4.321, 5.694, 14.139], [5.685, 0.721, 11.021], [3.595, 5.324, 11.604], [8.663, 4.085, 8.772], [6.841, 0.84, 9.899], [3.388, 9.272, 9.786], [8.556, 4.124, 11.763], [8.475, 2.021, 15.263], [1.928, 1.759, 9.122], [0.266, 4.657, 14.29], [9.102, 10.183, 6.351], [2.8, 1.732, 5.016], [9.939, 0.973, 8.58], [10.321, 8.046, 23.558], [3.271, 10.395, 18.337], [10.149, 0.117, 18.249], [6.821, 2.798, 23.56], [1.594, 7.94, 19.79], [1.574, 4.092, 23.932], [3.321, 1.323, 22.171], [5.059, 10.468, 20.275], [10.319, 9.298, 21.974], [3.321, 2.797, 23.558], [4.32, 10.424, 12.3], [10.323, 9.196, 19.742], [1.735, 10.374, 16.149], [0.101, 3.977, 16.32], [8.571, 1.653, 23.984], [3.321, 6.574, 22.172], [6.822, 6.573, 22.172], [8.569, 9.342, 23.932], [8.571, 5.461, 22.459], [10.413, 7.974, 17.934], [10.322, 6.576, 22.168], [1.57, 1.651, 23.982], [5.091, 1.049, 18.508], [1.514, 5.263, 20.376], [1.826, 3.13, 16.807], [10.322, 4.053, 19.778], [3.321, 8.047, 23.559], [5.07, 1.651, 23.984], [1.552, 10.399, 20.323], [5.06, 8.579, 15.463], [10.32, 1.324, 22.172], [10.007, 7.704, 13.532], [4.943, 0.433, 16.594], [5.072, 6.901, 23.984], [5.086, 6.504, 18.74], [6.82, 9.297, 21.976], [10.32, 4.048, 21.978], [3.789, 2.508, 18.799], [6.864, 9.02, 19.836], [8.474, 1.372, 18.679], [6.822, 8.046, 23.559], [8.575, 8.815, 16.187], [9.906, 2.87, 18.037], [5.067, 4.092, 23.933], [8.567, 4.093, 23.934], [3.316, 5.432, 18.374], [6.821, 1.324, 22.172], [1.441, 2.791, 19.822], [8.573, 6.901, 23.984], [5.071, 0.211, 22.459], [5.416, 0.726, 13.71], [6.729, 5.293, 18.299], [3.321, 4.047, 21.974], [3.107, 4.051, 19.857], [7.03, 4.062, 19.891], [1.57, 0.212, 22.457], [5.076, 4.995, 20.298], [5.071, 5.462, 22.46], [5.07, 9.341, 23.932], [8.569, 0.212, 22.459], [6.82, 4.046, 21.976], [6.55, 2.399, 18.907], [3.275, 9.117, 19.903], [1.569, 9.342, 23.93], [6.516, 7.847, 18.059], [8.651, 5.289, 20.247], [3.321, 9.296, 21.975], [10.321, 2.797, 23.56], [1.708, 6.804, 18.113], [1.57, 5.462, 22.46], [1.57, 6.901, 23.984], [6.911, 10.385, 18.34], [9.107, 5.472, 16.11], [4.546, 8.594, 12.626], [1.866, 7.714, 16.286], [1.577, 1.482, 18.023], [8.458, 6.764, 17.707], [6.667, 9.971, 15.857], [0.531, 2.427, 13.024], [6.511, 6.41, 12.281], [9.575, 8.657, 11.018], [3.632, 7.92, 18.137], [0.137, 9.065, 15.822], [6.765, 2.217, 12.867], [8.565, 10.484, 20.321], [8.534, 5.702, 13.803], [5.395, 7.253, 13.836], [8.675, 2.768, 20.155], [3.444, 9.235, 16.532], [1.973, 6.888, 10.052], [5.102, 7.846, 20.232], [2.677, 3.746, 13.488], [8.587, 7.998, 19.728], [10.03, 2.219, 15.529], [7.796, 3.341, 14.532]]}, "structure_after_r2SCAN": {"cell_angstrom": [10.5, 10.5, 29.0], "elements": "O O Si O O O O O O O Si O O O Si Si O O Si Si O O Si Si O O Si O Si Si O Si Si Si Si Si O Si Si O Si O Si O O O O O Si O O O O O O Si O O O O O O O Si O O Si O O O O O Hf O O Hf O O O O O Hf Hf Hf O Hf O O O O Hf O O O Hf O O Hf Hf O O O O O O O Hf O O O Hf Hf Hf O O O O O O O O Hf O O O Hf Hf Hf O Hf O Hf O O Hf O O O O Hf Hf Hf O O O O O Ce Ce Ce O O O O Ce Ce O Ce Sc O Sc O O O O O O", "tags": "01011101001011010000100101111100011100000000010100001111011111011111100021121221221111222221221111221121121221112112212122112112122221121122122111111111111111111111111", "positions_angstrom": [[8.918, 8.432, 8.194], [2.44, 0.898, 12.409], [9.775, 1.052, 6.96], [7.641, 10.002, 9.919], [1.5, 8.701, 11.818], [8.006, 1.233, 14.08], [4.837, 8.443, 7.792], [7.081, 7.41, 14.592], [6.283, 1.078, 8.408], [0.777, 1.049, 6.373], [6.4, 6.332, 10.681], [5.702, 6.305, 5.364], [1.012, 9.677, 9.451], [5.071, 6.782, 9.824], [7.134, 6.383, 6.236], [0.861, 1.18, 12.435], [3.78, 4.45, 5.109], [2.109, 9.531, 5.248], [1.842, 8.138, 6.09], [5.511, 2.351, 7.762], [0.086, 5.89, 17.823], [2.535, 3.349, 7.063], [4.111, 5.93, 5.76], [7.975, 3.902, 10.244], [6.579, 3.515, 7.54], [0.072, 10.385, 13.132], [0.723, 0.776, 9.515], [4.982, 3.701, 12.805], [10.45, 8.894, 12.348], [8.469, 8.608, 9.772], [4.159, 5.885, 7.384], [8.142, 3.76, 7.262], [2.794, 3.078, 8.632], [3.821, 4.818, 13.079], [2.179, 5.482, 10.658], [0.934, 4.163, 13.016], [8.94, 2.442, 6.661], [2.239, 0.499, 5.946], [9.228, 8.556, 6.604], [8.087, 7.658, 5.834], [5.133, 6.892, 8.227], [8.111, 5.044, 6.237], [3.501, 2.99, 5.798], [4.367, 2.756, 8.831], [4.866, 2.257, 6.288], [0.205, 1.155, 10.964], [2.849, 6.98, 5.441], [7.627, 1.99, 16.451], [3.508, 9.333, 8.121], [3.264, 0.193, 7.228], [6.653, 6.576, 7.778], [2.259, 8.384, 7.659], [7.62, 7.309, 10.185], [0.926, 4.971, 11.58], [6.605, 4.789, 10.172], [1.945, 8.583, 10.26], [0.204, 7.961, 6.146], [2.371, 4.392, 9.465], [7.603, 2.256, 10.359], [4.22, 5.908, 14.164], [5.628, 0.876, 10.968], [3.471, 5.519, 11.626], [8.663, 4.085, 8.772], [6.833, 0.876, 9.898], [3.383, 9.32, 9.777], [8.527, 4.194, 11.714], [8.386, 2.456, 15.107], [1.943, 1.772, 9.12], [0.044, 4.986, 14.092], [9.102, 10.183, 6.351], [2.8, 1.732, 5.016], [9.939, 0.973, 8.58], [10.132, 8.723, 23.3], [3.091, 11.018, 18.091], [9.965, 0.728, 18.025], [6.632, 3.476, 23.303], [1.405, 8.6, 19.608], [1.385, 4.769, 23.674], [3.132, 2.0, 21.913], [4.869, 11.12, 20.018], [10.13, 9.975, 21.717], [3.132, 3.474, 23.301], [4.275, 10.62, 12.238], [10.132, 9.83, 19.517], [1.552, 10.935, 15.928], [-0.082, 4.509, 16.159], [8.382, 2.33, 23.727], [3.132, 7.251, 21.915], [6.633, 7.25, 21.914], [8.38, 10.019, 23.675], [8.382, 6.138, 22.202], [10.235, 8.562, 17.763], [10.133, 7.253, 21.911], [1.381, 2.328, 23.725], [4.918, 1.667, 18.232], [1.331, 5.94, 20.085], [1.659, 3.757, 16.664], [10.128, 4.674, 19.551], [3.132, 8.724, 23.302], [4.881, 2.328, 23.726], [1.367, 11.075, 20.048], [4.797, 9.003, 15.262], [10.131, 2.002, 21.914], [9.914, 7.966, 13.53], [4.775, 0.926, 16.359], [4.882, 7.578, 23.727], [4.888, 7.13, 18.494], [6.631, 9.974, 21.718], [10.131, 4.725, 21.72], [3.61, 3.108, 18.591], [6.654, 9.647, 19.613], [8.275, 1.987, 18.468], [6.633, 8.723, 23.302], [8.397, 9.274, 16.061], [9.697, 3.476, 17.844], [4.878, 4.769, 23.675], [8.378, 4.77, 23.677], [3.139, 6.038, 18.122], [6.632, 2.001, 21.915], [1.253, 3.439, 19.604], [8.384, 7.578, 23.727], [4.882, 0.888, 22.202], [5.422, 0.896, 13.612], [6.534, 5.921, 18.04], [3.132, 4.724, 21.717], [2.924, 4.667, 19.605], [6.831, 4.69, 19.638], [1.38, 0.889, 22.199], [4.89, 5.642, 20.042], [4.882, 6.139, 22.202], [4.881, 10.018, 23.675], [8.38, 0.889, 22.202], [6.631, 4.723, 21.719], [6.37, 3.036, 18.629], [3.091, 9.765, 19.666], [1.38, 10.019, 23.673], [6.321, 8.475, 17.811], [8.451, 5.945, 19.94], [3.132, 9.973, 21.718], [10.132, 3.474, 23.303], [1.508, 7.39, 17.978], [1.381, 6.139, 22.202], [1.38, 7.578, 23.727], [6.715, 10.991, 18.124], [8.881, 5.952, 15.896], [4.515, 8.781, 12.425], [1.654, 8.265, 16.108], [1.4, 2.056, 17.837], [8.274, 7.349, 17.553], [6.491, 10.366, 15.686], [0.427, 2.624, 12.965], [6.374, 6.439, 12.278], [9.568, 8.742, 10.98], [3.413, 8.529, 17.951], [-0.03, 9.607, 15.647], [6.677, 2.524, 12.745], [8.373, 11.129, 20.084], [8.35, 6.102, 13.751], [5.216, 7.526, 13.781], [8.464, 3.41, 19.947], [3.247, 9.802, 16.316], [1.922, 6.971, 9.993], [4.914, 8.47, 20.0], [2.464, 4.049, 13.516], [8.383, 8.644, 19.505], [9.922, 2.678, 15.436], [7.679, 3.75, 14.367]]}, "run_times": ["melt and quench of 2 cells with the learned potential PET-MAD, 64 runs (167 atoms): 2,553 to 7,236 s each on 4 vCPUs (AMD EPYC, Intel Xeon).", "r²SCAN relaxation, 128 runs (167 atoms): 514 to 8,829 s each on 16 vCPUs (AMD EPYC, Intel Xeon).", "HSE06 single point, 4 runs (167 atoms): 463 to 1,348 s each on 16 vCPUs (AMD EPYC, Intel Xeon)."]}